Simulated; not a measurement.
{"formula": "CsGeB3O7", "space_group": "Pna2_1", "property": "the band gap in the modified Becke–Johnson potential, a semilocal stand-in for a hybrid", "method": {"name": "the mBJ potential, starting from the crystal as relaxed in r²SCAN", "program": "VASP 6.6.1", "run_in": "mBJ", "in_general": "Tran and Blaha's potential (2009) is made for gaps. It is self-consistent on the ground state's structure and magnetic order, without spin–orbit coupling. In our tests against measured gaps, it erred by 0.2 eV without bias for 29 common s–p semiconductors, where r²SCAN was 0.55 too low. mBJ averaged 0.7 too low for wide-gap insulators, 0.4 for empty d shells and 1.3 for copper(I). Open d shells can be far off. VASP gives the potential and its levels, and our own scripts find the band edges.", "caveats": ["The authors of mBJ fitted its two parameters to the measured band gaps of 23 solids, and this crystal may have been among them."]}, "structure": {"cell": {"a": 9.58, "b": 9.855, "c": 7.018}, "sites": [["Cs", "4a", 0.0035, 0.1723, 0], ["Ge", "4a", 0.2275, 0.3891, 0.4876], ["B", "4a", 0.0411, 0.718, 0.9531], ["B", "4a", 0.1517, 0.5644, 0.1919], ["B", "4a", 0.1733, 0.509, 0.8612], ["O", "4a", 0.0744, 0.6741, 0.1477], ["O", "4a", 0.0932, 0.6159, 0.8129], ["O", "4a", 0.1043, 0.8507, 0.9147], ["O", "4a", 0.1095, 0.2625, 0.4307], ["O", "4a", 0.1856, 0.5459, 0.3802], ["O", "4a", 0.1997, 0.4767, 0.0523], ["O", "4a", 0.2356, 0.4222, 0.7346]], "relaxed_in": "r²SCAN", "starting_structure": "a measured one from the Crystallography Open Database"}, "values": {"band_gap_in_mBJ_in_eV": 7.23, "excess_of_the_least_direct_gap_over_the_band_gap_in_mBJ_in_eV": 0}, "notes_on_the_results": {"notes": ["Band gap in mBJ, by VASP, on the structure that r²SCAN gave: 7.23 eV, direct, at Γ.", "The potential's strength c, which follows from the cell's mean of |∇ρ|/ρ, is 1.44. Becke and Johnson's own potential has c = 1.", "Band gap in r²SCAN itself, by our DFT code in the ground state: 5.52 eV, direct, at Γ."]}, "run_times": {"this_calculation": ["VASP, mBJ ground state and band-edge search (48 atoms, 16 k-points): 18 min on 16 vCPUs (AMD EPYC)."]}}